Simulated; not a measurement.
{"material": "amorphous HfO₂", "defect": "Be in place of Hf", "method": "These results are calculated by density functional theory, in the hybrid HSE06 unless a key names another functional. The film is modelled by 6 periodic cells, with no surface, which were chosen from 12 for a low energy and a wide gap. First the learned potential PET-MAD-S 1.6 quenched them from the melt at about 70 K/ps, with springs to keep hot anions from pairing. r²SCAN then aged each by keeping whichever of over 100 local disturbances lowered it, and r²SCAN+rVV10 relaxed it to zero stress. Plain r²SCAN then relaxed its atoms once more. Each site is a random Hf atom of a cell. The film only relaxes about the defect, and isn't melted or annealed with it, so an impurity that was there during growth may be bonded otherwise. Our plane-wave PAW DFT code relaxed each charge at fixed volume and spin, first in r²SCAN (500 eV) from distorted starts and from the neighbouring charges' structures, and then in HSE06 (450 eV) from the best of those, at Γ. Spin–orbit coupling and zero-point motion are left out. Charged cells have Kumagai and Oba's correction, and vertical levels that of Gake et al., both in our own code, with the film's dielectric constants from perturbation theory in r²SCAN, at Γ in one to three of its cells.", "known_error": "In our tests, mostly on vacancies, H and main-group guests in oxides and nitrides, a site's thermodynamic level in HSE06 moved by 0.05 eV in VASP at the same structures (root mean square), by 0.2 in a cell four times as large, and by 0.2 with 60% more starts, which moved a mean of six sites by 0.1. Most hardly moved, and a few by 1 eV or more. Those starts moved HSE06's vertical levels by 0.4 eV, and formation energies in both HSE06 and r²SCAN by 0.2, apart from two sites in Si₃N₄. Where we compared them, HSE06's gaps of such cells lay from about 1.5 eV under measured ones (SiO₂ and AlN) to about 1 over (Nb₂O₅), so whether a level near an edge is in a real film's gap isn't settled.", "check_against_measurements": "In HSE06, eleven vertical levels in amorphous oxides were 0.9 eV from measured absorption, photoemission and detrapping energies (root mean square), which misses our bar of 0.6, though an absorption also has the attraction that these leave out. The error in a change was 1.2 eV, against 2.1 for predicting none. HSE06's thermodynamic levels in two silicate glasses failed against redox potentials in melts: under 80% of pairs were in order, and changes were worse than predicting none. A melt compensates each charge and these cells don't, and the errors follow the defect's charge, by about 1 eV for each unit.", "definitions": "A level is the Fermi level at which two relaxed charges are equal in energy, whatever barrier lies between them. A vertical level keeps the atoms of its first charge, and has no attraction between electron and hole. Each method's edges are its own highest filled and lowest empty levels of the same cell with nothing added. They can be tail states, and they and the film's own traps can lie on the miscoordinated atoms that a fast quench leaves. U is the level at which a charge gains an electron less that at which it loses one. It is given only at sites where every carrier is on or beside the defect, and the spin on the Be changes in both steps with no bond between anions made or broken, so its mean needn't be the difference of the mean levels. A carrier counts as spread if under about half of it lies in a sphere of 15 atoms' volume. So small a cell can't hold a shallow, hydrogen-like state. A state with no unpaired electron is spin-restricted. Each method has its own state of each charge, which is the lowest that it found, except that one with a spread carrier has to be 0.7 eV lower to count, and one with a carrier trapped elsewhere 0.5 eV. Charges that weren't tried can be lower, as the film itself can trap further carriers. A bond is any contact within 0.45 Å of the covalent radii's sum that no third atom bridges at over 80°. Formation energies have the Fermi level at the method's own valence edge, and exchange atoms with hcp Be and hcp Hf. They leave out what the glass itself gained, where undoing the defect shows a gain. If the Be held all the change, its formal valence would be the charge plus 4. An atom's spin or share is that in its Voronoi cell.", "charges_tried": ["0", "−1", "−2"], "site": "3 of 6", "place_angstrom": [3.17, 10.43, 6.83], "bonds_of_the_Hf_that_was_there_in_r2scan": "O at 1.91, O at 2.05, O at 2.10, O at 2.12, O at 2.12, O at 2.40, O at 2.77 Å", "the_host_cells_atoms_by_number_of_bonds_in_r2scan": {"Hf": {"5": 1, "6": 13, "7": 21, "8": 1}, "O": {"2": 1, "3": 49, "4": 21, "5": 1}}, "structure_before_relaxing_made_from_the_r2scan_host": {"lattice_angstrom": [[10.938, -0.028, -0.03], [-0.025, 11.198, -0.152], [-0.032, -0.155, 10.97]], "positions_angstrom": {"Hf1": [6.68, 6.66, 3.52], "Hf2": [5.98, 1.16, 1.39], "Hf3": [10.53, 9.28, 6.73], "Hf4": [8.79, 0.35, 9.76], "Hf5": [5.12, 8.15, 1.07], "Hf6": [5.06, 5.29, 9.14], "Hf7": [2.03, 9.23, 1.51], "Hf8": [10.78, 1.2, 7.3], "Hf9": [0.88, 11.02, 4.26], "Hf10": [2.1, 4.07, 8.31], "Hf11": [7.64, 8.37, 9.2], "Hf12": [6.44, 10.15, 6.79], "Hf13": [2.28, 2.23, 1.56], "Hf14": [10.41, 8.07, 0.11], "Hf15": [1.04, 5.84, 5.53], "Hf16": [5.57, 2.1, 8.78], "Hf17": [10.15, 6.3, 8.27], "Hf18": [4.31, 5.18, 5.21], "Hf19": [4.87, 4.41, 1.29], "Hf20": [6.79, 6.37, 6.71], "Hf21": [10.22, 4.42, 2.96], "Hf22": [9.7, 7.99, 3.35], "Hf23": [2.2, 5.89, 10.92], "Hf24": [1.15, -0.02, 10.28], "Hf25": [4.48, 10.11, 9.85], "Hf26": [7.17, 3.62, 3.73], "Hf27": [3.73, 8.35, 4.34], "Hf28": [1.99, 2.65, 5.27], "Hf29": [8.8, 1.16, 4.87], "Hf30": [8.14, 5.59, 0.51], "Hf31": [6.45, 10.24, 3.34], "Hf32": [9.12, 10.87, 1.59], "Hf33": [5.0, 1.33, 5.14], "Hf34": [8.44, 3.49, 8.12], "Hf35": [10.64, 3.07, 10.77], "O36": [4.13, 3.11, 4.81], "O37": [10.12, 0.3, 3.44], "O38": [2.72, 10.81, 8.86], "O39": [5.93, 8.7, 10.24], "O40": [3.45, 8.84, 10.97], "O41": [2.77, 8.72, 6.07], "O42": [6.44, 3.84, 8.11], "O43": [6.55, 6.6, 8.76], "O44": [6.88, 2.2, 5.1], "O45": [9.47, 10.98, 6.2], "O46": [2.85, 4.48, 1.15], "O47": [9.28, 4.02, 1.08], "O48": [10.67, 6.25, 3.95], "O49": [9.57, 6.83, 1.56], "O50": [7.49, 10.39, 8.51], "O51": [5.23, 0.78, 10.31], "O52": [7.72, 0.53, 11.42], "O53": [2.3, 9.81, 3.5], "O54": [0.19, 7.32, 6.65], "O55": [2.79, 6.46, 4.64], "O56": [10.61, 10.83, 8.56], "O57": [3.47, 7.97, 2.3], "O58": [5.57, 10.28, 1.34], "O59": [8.95, 9.64, -0.3], "O60": [5.37, 0.91, 7.2], "O61": [8.14, 7.46, 4.57], "O62": [7.1, 8.33, 7.02], "O63": [10.7, 9.17, 4.68], "O64": [1.09, 4.36, 10.06], "O65": [9.1, 3.02, 3.86], "O66": [0.47, 6.8, 9.77], "O67": [8.19, 9.33, 2.62], "O68": [4.89, 10.07, 5.2], "O69": [5.29, 7.09, 5.11], "O70": [1.27, 7.32, 1.15], "O71": [0.41, 4.92, 7.39], "O72": [1.51, 1.97, 10.61], "O73": [8.54, 5.43, 7.22], "O74": [4.37, 6.29, 0.14], "O75": [7.69, 0.67, 2.88], "O76": [10.01, 2.09, 9.04], "O77": [4.01, 3.38, 8.98], "O78": [9.32, 4.5, 9.63], "O79": [0.77, 4.07, 4.46], "O80": [5.13, 5.16, 3.13], "O81": [9.46, 8.28, 8.15], "O82": [4.26, 2.41, 1.27], "O83": [7.54, 1.86, 9.11], "O84": [6.68, 6.8, 1.4], "O85": [0.9, 9.48, -0.3], "O86": [7.26, 10.9, 5.1], "O87": [6.61, 5.03, 5.09], "O88": [9.15, 2.34, 6.62], "O89": [2.61, 4.49, 6.27], "O90": [5.66, 8.41, 3.12], "O91": [1.95, 1.58, 3.46], "O92": [3.05, 0.81, 5.67], "O93": [2.23, 11.33, 0.97], "O94": [5.2, 0.71, 3.31], "O95": [0.23, 1.56, 5.35], "O96": [3.02, 5.78, 8.99], "O97": [1.09, 10.68, 6.47], "O98": [4.92, 5.58, 7.08], "O99": [10.31, 0.84, 0.31], "O100": [0.56, 3.38, 1.78], "O101": [10.72, 9.29, 1.93], "O102": [6.3, 4.62, -0.23], "O103": [8.11, 5.24, 2.87], "O104": [4.79, 9.66, 7.92], "O105": [6.48, 3.09, 1.97], "O106": [8.74, 6.89, 10.13], "O107": [1.59, 2.31, 7.4], "Be108": [3.17, 10.43, 6.83]}}, "gap_in_hse06_ev": 5.76, "gap_in_r2scan_ev": 4.62, "levels": [{"charges": "0/−1", "above_valence_edge_in_hse06_ev": 2.22, "below_conduction_edge_in_hse06_ev": 3.53, "above_valence_edge_in_r2scan_ev": 1.24, "notes_on_hse06": ["Here the spin changes on the atoms beside the Be, and hardly on the Be itself."]}, {"charges": "−1/−2", "above_valence_edge_in_hse06_ev": 1.82, "below_conduction_edge_in_hse06_ev": 3.94, "above_valence_edge_in_r2scan_ev": 1.04, "notes_on_hse06": ["Here the spin changes on the atoms beside the Be, and hardly on the Be itself."]}, {"charges": "0/−2", "above_valence_edge_in_hse06_ev": 2.02, "below_conduction_edge_in_hse06_ev": 3.74, "above_valence_edge_in_r2scan_ev": 1.14}], "vertical_levels": [{"from_charge": "−1", "to_charge": "−2", "above_valence_edge_in_hse06_ev": 3.8, "below_conduction_edge_in_hse06_ev": 1.95}, {"from_charge": "−2", "to_charge": "−1", "above_valence_edge_in_hse06_ev": 0.35, "below_conduction_edge_in_hse06_ev": 5.41}], "states_in_hse06": [{"charge": "0", "unpaired_electrons": 0, "carriers": "on or beside the defect", "lowest_of_the_charges_tried_at_fermi_levels": "below 2.02 eV", "formation_energy_in_r2scan_ev": 6.75, "bonds_of_the_added_Be": "O at 1.59, O at 1.65, O at 1.71, O at 1.75 Å", "new_bonds_between_anions": ["O41–O104 at 1.45 Å"], "other_minima": [{"uncorrected_energy_over_this_in_hse06_ev": 1.12, "unpaired_electrons": 2, "carriers": "some trapped elsewhere in the film"}], "unpaired_electrons_tried_in_either_method": [0, 2], "starts": {"HSE06": 3, "r²SCAN": 15}, "largest_force_ev_per_angstrom": 0.016, "relaxed_positions_of_atoms_that_moved_over_0.15_angstrom": {"Hf25": [4.32, 10.06, 9.55], "Hf27": [3.86, 8.47, 4.29], "O38": [2.67, 10.94, 8.69], "O39": [5.82, 8.73, 10.06], "O40": [3.46, 9.03, 10.97], "O41": [3.37, 9.38, 6.7], "O51": [5.16, 0.63, 10.22], "O55": [2.79, 6.7, 4.84], "O58": [5.74, 10.25, 1.35], "O60": [5.52, 0.85, 7.15], "O68": [5.09, 10.08, 4.94], "O86": [7.44, 10.76, 5.1], "O92": [3.06, 0.81, 5.93], "O104": [4.55, 9.39, 7.54], "Be108": [2.63, 10.83, 6.94]}}, {"charge": "−1", "unpaired_electrons": 1, "carriers": "on or beside the defect", "formation_energy_in_r2scan_ev": 7.99, "correction_included_in_hse06_ev": 0.43, "bonds_of_the_added_Be": "O at 1.60, O at 1.67, O at 1.71, O at 1.79 Å", "atoms_with_most_spin": [{"atom": "O41", "spin": 0.87, "from_the_added_atom_angstrom": 1.7, "bonds": "Be at 1.67, Hf at 2.20 Å"}], "other_minima": [{"uncorrected_energy_over_this_in_hse06_ev": 0.09, "unpaired_electrons": 1}, {"uncorrected_energy_over_this_in_hse06_ev": 1.06, "unpaired_electrons": 1, "carriers": "some trapped elsewhere in the film"}], "unpaired_electrons_tried_in_either_method": [1], "starts": {"HSE06": 3, "r²SCAN": 13}, "largest_force_ev_per_angstrom": 0.035, "relaxed_positions_of_atoms_that_moved_over_0.15_angstrom": {"Hf25": [4.37, 10.05, 9.56], "O38": [2.66, 10.86, 8.64], "O41": [2.98, 9.24, 6.23], "O51": [5.18, 0.66, 10.23], "O55": [2.78, 6.64, 4.81], "O60": [5.58, 0.9, 7.17], "O68": [5.07, 10.06, 4.98], "O92": [3.07, 0.79, 5.93], "O104": [4.84, 9.46, 7.78], "Be108": [2.61, 10.73, 6.86]}}, {"charge": "−2", "unpaired_electrons": 0, "lowest_of_the_charges_tried_at_fermi_levels": "above 2.02 eV", "formation_energy_in_r2scan_ev": 9.03, "correction_included_in_hse06_ev": 0.99, "bonds_of_the_added_Be": "O at 1.52, O at 1.60, O at 1.65 Å", "unpaired_electrons_tried_in_either_method": [0], "starts": {"HSE06": 2, "r²SCAN": 9}, "largest_force_ev_per_angstrom": 0.043, "relaxed_positions_of_atoms_that_moved_over_0.15_angstrom": {"Hf9": [1.01, 11.03, 4.39], "Hf25": [4.42, 10.01, 9.66], "Hf27": [3.72, 8.51, 4.5], "Hf33": [4.84, 1.23, 5.16], "O38": [2.62, 10.59, 8.69], "O41": [2.88, 9.02, 6.16], "O55": [2.77, 6.58, 4.76], "O68": [5.07, 10.1, 5.01], "O86": [7.43, 10.79, 5.1], "O92": [2.92, 0.81, 5.51], "O104": [4.93, 9.47, 7.9], "Be108": [2.47, 10.13, 7.12]}}]}